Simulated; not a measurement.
{"title": "On MnCl₂(10-14), one Mn atom takes 2 NMe₂ in exchange for the surface's halide", "sort": "ligand exchange", "process": "A model of a step in thermal atomic layer etching. Materials and reagents are varied systematically, so this pair needn't be a known or workable etch.", "surface": "MnCl₂(10-14). The reacting atom is one of the top Mn atoms, chosen for its low coordination. It starts with 5 Cl as neighbours, of which no Cl is terminal.", "notation": "Each energy is that of its equation's right side less the left, so it's negative where energy is released. What isn't in square brackets is a gas. NMe₂ is dimethylamide.", "series": [{"series": "On chlorides, heavier halides and chlorinated surfaces, a metal atom takes 2 NMe₂ in exchange for the surface's halide", "what_changes": "the surface", "here": "MnCl₂(10-14)"}, {"series": "On the (10-14) face of a dichloride of the CdCl₂ type, a metal atom takes 2 NMe₂ in exchange for the surface's halide", "what_changes": "the compound", "here": "MnCl₂"}, {"series": "On MnCl₂(10-14), one Mn atom takes 2 of an anionic ligand in exchange for the surface's halide", "what_changes": "the ligand", "here": "NMe₂"}, {"series": "On MnCl₂(10-14), one Mn atom takes one NMe₂ after another", "what_changes": "their number", "here": 2}, {"series": "On chlorides, heavier halides and chlorinated surfaces, a metal atom takes as many NMe₂ as its valence", "what_changes": "the surface", "here": "MnCl₂(10-14)"}], "method": {"slab": "The slab was cut from the crystal, at r²SCAN+rVV10's lattice, as a stoichiometric and nonpolar one whose ending the learned potential PET-MAD chose. Both its sides were relaxed in r²SCAN+rVV10 before its lowest atoms were held. Its ions start in high spin, all parallel. The searches for lower electronic states keep that order, and no Hubbard U is used. For this record DFT relaxed all but the 18 held atoms of the slab's 72 (Mn₂₄Cl₄₈), in a periodic cell of 13.15 by 13.15 Å at 66° (1.58 nm²) that is 27.5 Å high.", "dft": "Plane-wave PAW DFT in our DFT code, with a cutoff of 570 eV (around which the plane waves fade out), the Γ point alone, Gaussian smearing of 0.02 eV and a dipole correction. Each gas is one molecule in a box, at the same cutoff. Structures were converged on r²SCAN+rVV10's own forces, to 0.03 eV/Å unless a doubt says otherwise, by our optimiser, in which a learned potential only chooses the next point. Each energy is then a single point with a search for lower electronic states, magnetic ones included. The values in HSE06-D3(BJ), rev-vdW-DF2, RPBE and ωB97M-V are such single points on r²SCAN+rVV10's structures, and not those methods' own minima or saddles. RPBE has no dispersion term, so can put a state that dispersion binds, as it does a large adsorbed molecule, far too high.", "search": "Each changed surface was searched with the potential PET-MAD-S 1.6, learned from r²SCAN without spin, with D3(BJ) added, in 144 to 480 relaxations from random starts, short hot dynamics, ligands placed anew and hops of anions. That potential was shown Mg in place of Mn. The lowest forms were then annealed and ranked again by a second learned potential, for further starts. Only forms in which every ligand is whole and bonded to the reacting atom, and no other metal atom has moved by over 1.6 Å, were counted. Those counts include a deeper search, from new starts and with more moves of anions, for the surface with 2 NMe₂ on its Mn atom and 2 Cl fewer and the surface without its Mn atom and 2 Cl. The vacancy was also searched without the limit on moves, which gained 0.1 eV at most. Molecules' shapes and spins were searched with the learned potential OrbMol-v2. DFT relaxed the lowest one or few of each, and its own lowest is given. A lower form may exist.", "crystal": "The bulk crystal is MnCl₂ in the space group R-3m, relaxed in r²SCAN+rVV10, with a 7×7×7 mesh of k-points. It starts as a ferromagnet, and its largest moment in μB ends at 4.6 in HSE06-D3(BJ), 4.6 in RPBE, 4.5 in rev-vdW-DF2, 4.6 in r²SCAN+rVV10 and 4.6 in ωB97M-V."}, "known_errors": ["This sort missed our check against the temperatures at which chlorosilanes and TiCl₄ begin to etch fluoride powders, which tests only an order. Over 17 cases, the energy of an atom's whole removal from one flat face in r²SCAN+rVV10 put 28 of 38 like pairs (74%) in the measured order, where the mark was 75% and chance gives 50%. Those cases rest on seven slabs, and no other ligand or sort of surface was tested.", "A search with twice the effort and another seed led DFT to a form of one of the changed surfaces over 0.1 eV lower in 11 of 46 repeated cases (by up to 1.33 eV). Those repeats were made without any deeper search. On halides, slabs with 1.5 to 2.1 times the atoms changed 12 cases' energies by 0.076 eV on average (2.1% of their mean size), and by at most 0.22. VASP, on the same structures and where it found the same total moments, changed 26 cases' energies by 0.035 eV on average (1.3% of their mean size), and by at most 0.18. A finer k-mesh changed 24 cases' energies by 0.007 eV on average (0.2% of their mean size), and by at most 0.08.", "With two or more ligands on the atom, one search alone can miss a far lower form. ", "Molecules and crystals passed our check of the changes between like cases, against measured or tabulated enthalpies, which include the vibrations that these energies lack. r²SCAN+rVV10's mean errors, with their shares of the enthalpies' mean size, were 0.17 eV (5%) for 19 sublimations of halides, 0.10 eV (9%) for 13 gaseous dimers and adducts, 0.31 eV (33%) for 9 gas reactions that each exchange two to four F for Cl (half of it from InF₃ alone) and 0.33 eV (35%) for 4 reactions that form gaseous acetylacetonates. In the first two groups its values mostly lie above the enthalpies. On r²SCAN+rVV10's structures the four shares were 4, 8, 50 and 52% in HSE06-D3(BJ); 11, 10, 39 and 46% in rev-vdW-DF2; 43, 42, 41 and 53% in RPBE; 4, 5, 35 and 24% in ωB97M-V.", "Energies are electronic ones, extrapolated to no smearing, with no zero-point, thermal or entropy terms and no spin–orbit coupling. They hold for this slab and coverage, and the slab's size wasn't varied for this case.", "These are differences between minima. No barrier was calculated, nor any decomposition of the ligands, and each gas is the one written molecule, though some would condense or form larger ones."], "values": [{"quantity": "energy to take up the last ligand from its acid", "definition": "[the surface with 1 NMe₂ on its Mn atom and 1 Cl fewer] + HNMe₂ → [the surface with 2 NMe₂ on its Mn atom and 2 Cl fewer] + HCl", "eV": {"r²SCAN+rVV10": 1.19, "HSE06-D3(BJ)": 1.24, "rev-vdW-DF2": 1.07, "RPBE": 1.49, "ωB97M-V": 1.19}, "agreement": "The 4 methods with dispersion agree on the sign, and span 0.17 eV, or 14% of r²SCAN+rVV10's value. RPBE, without dispersion, has the same sign as r²SCAN+rVV10."}, {"quantity": "energy for the atom to leave with its ligands", "definition": "[the surface with 2 NMe₂ on its Mn atom and 2 Cl fewer] → [the surface without its Mn atom and 2 Cl] + Mn(NMe₂)₂", "eV": {"r²SCAN+rVV10": 3.35, "HSE06-D3(BJ)": 3.57, "rev-vdW-DF2": 2.74, "RPBE": 0.94, "ωB97M-V": 3.82}, "agreement": "The 4 methods with dispersion agree on the sign, and span 1.08 eV, or 32% of r²SCAN+rVV10's value. RPBE, without dispersion, has the same sign as r²SCAN+rVV10."}, {"quantity": "energy for the atom to leave as its plain halide", "definition": "[the starting surface] → [the surface without its Mn atom and 2 Cl] + MnCl₂", "eV": {"r²SCAN+rVV10": 2.81, "HSE06-D3(BJ)": 3.01, "rev-vdW-DF2": 2.31, "RPBE": 1.07, "ωB97M-V": 3.09}, "agreement": "The 4 methods with dispersion agree on the sign, and span 0.78 eV, or 28% of r²SCAN+rVV10's value. RPBE, without dispersion, has the same sign as r²SCAN+rVV10."}, {"quantity": "energy of the whole removal from this site", "definition": "[the starting surface] + 2 HNMe₂ → [the surface without its Mn atom and 2 Cl] + Mn(NMe₂)₂ + 2 HCl", "eV": {"r²SCAN+rVV10": 5.54, "HSE06-D3(BJ)": 5.86, "rev-vdW-DF2": 4.69, "RPBE": 3.67, "ωB97M-V": 6.02}, "agreement": "The 4 methods with dispersion agree on the sign, and span 1.33 eV, or 24% of r²SCAN+rVV10's value. RPBE, without dispersion, has the same sign as r²SCAN+rVV10."}, {"quantity": "energy of the whole removal from the bulk crystal", "definition": "[one Mn atom's share of the bulk crystal] + 2 HNMe₂ → Mn(NMe₂)₂ + 2 HCl", "eV": {"r²SCAN+rVV10": 5.02, "HSE06-D3(BJ)": 5.26, "rev-vdW-DF2": 4.28, "RPBE": 3.47, "ωB97M-V": 5.4}, "agreement": "The 4 methods with dispersion agree on the sign, and span 1.12 eV, or 22% of r²SCAN+rVV10's value. RPBE, without dispersion, has the same sign as r²SCAN+rVV10."}], "states": {"about": "All of these are r²SCAN+rVV10's, unless a key names another method. An atom's number is its place in the cell, and a bonded neighbour is any atom within about 1.3 times the sum of the covalent radii. Atoms' moments are Hirshfeld's. A slab's gap and edges are those of the whole thin slab at its k-points, surface states and underside included, so they aren't the material's own. Where a molecule has no bound empty level, its LUMO is a state of its box. The dipole is the whole cell's, and is positive where its positive end is on top. Numbers differ from state to state. Positions are those of the reacting atom, its ligands and their bonded neighbours, or of the atoms around a vacancy, with the vacuum along +z.", "each": [{"state": "the starting surface", "formula": "Mn₂₄Cl₄₈", "bonded_neighbours_Å": {"Mn10": "Cl62 2.41, Cl61 2.41, Cl28 2.46, Cl59 2.59, Cl60 2.59"}, "bonds_that_tie_it_to_the_surface_Å": {"Mn10": [2.41, 2.41, 2.46, 2.59, 2.59]}, "bader_charges_e": {"Mn10": 1.41}, "moments_muB": {"cell": 120.0, "Mn10": 4.63, "sizes on the other Mn": "4.61 to 4.63"}, "gap_eV": {"r²SCAN+rVV10": 2.5, "HSE06-D3(BJ)": 4.2}, "band_edges_from_the_vacuum_eV": {"r²SCAN+rVV10": {"highest_filled": -6.2, "lowest_empty": -3.71}, "HSE06-D3(BJ)": {"highest_filled": -7.09, "lowest_empty": -2.89}}, "dipole_e_Å": 0.0, "positions_Å": "Mn10 12.88 0.41 13.81; Cl28 13.06 0.14 11.37; Cl59 15.41 -0.12 13.95; Cl60 12.34 -2.12 13.95; Cl61 13.61 2.65 14.31; Cl62 10.54 0.65 14.31"}, {"state": "the surface with 1 NMe₂ on its Mn atom and 1 Cl fewer", "formula": "Mn₂₄C₂H₆NCl₄₇", "other_starts_relaxed_by_dft_lie_higher_by_eV": [0.45], "bonded_neighbours_Å": {"Mn10": "N72 2.10, Cl61 2.46, Cl28 2.48, Cl59 2.61, Cl60 2.63"}, "bonds_that_tie_it_to_the_surface_Å": {"Mn10": [2.46, 2.48, 2.61, 2.63]}, "ligands'_bonds_to_metal_atoms_Å": ["NMe₂: N72–Mn10 2.10, N72–Mn15 2.10"], "rise_from_its_starting_place_Å": 0.14, "bader_charges_e": {"Mn10": 1.4, "N72": -1.24, "sum over the ligands": -0.59}, "moments_muB": {"cell": 120.0, "Mn10": 4.62, "sizes on the other Mn": "4.60 to 4.64"}, "gap_eV": {"r²SCAN+rVV10": 1.71, "HSE06-D3(BJ)": 3.3}, "dipole_e_Å": 0.2}, {"state": "the surface with 2 NMe₂ on its Mn atom and 2 Cl fewer", "formula": "Mn₂₄C₄H₁₂N₂Cl₄₆", "other_starts_relaxed_by_dft_lie_higher_by_eV": [0.29, 0.29], "bonded_neighbours_Å": {"Mn10": "N71 2.14, N80 2.14, Cl28 2.51, Cl59 2.71, Cl60 2.72"}, "bonds_that_tie_it_to_the_surface_Å": {"Mn10": [2.51, 2.71, 2.72]}, "ligands'_bonds_to_metal_atoms_Å": ["NMe₂: N71–Mn10 2.14, N71–Mn15 2.10", "NMe₂: N80–Mn10 2.14, N80–Mn22 2.10"], "rise_from_its_starting_place_Å": 0.31, "bader_charges_e": {"Mn10": 1.39, "N71": -1.23, "N80": -1.23, "sum over the ligands": -1.21}, "moments_muB": {"cell": 120.0, "Mn10": 4.63, "sizes on the other Mn": "4.60 to 4.64"}, "gap_eV": {"r²SCAN+rVV10": 1.31, "HSE06-D3(BJ)": 2.89}, "band_edges_from_the_vacuum_eV": {"r²SCAN+rVV10": {"highest_filled": -4.55, "lowest_empty": -3.24}, "HSE06-D3(BJ)": {"highest_filled": -5.33, "lowest_empty": -2.44}}, "dipole_e_Å": 0.38, "positions_Å": "Mn10 13.01 0.22 14.12; Mn15 10.09 -1.71 13.96; Mn22 15.94 2.11 13.96; Cl28 13.07 0.11 11.61; Cl59 15.63 -0.45 13.98; Cl60 12.56 -2.46 13.98; N71 10.98 0.02 14.77; C72 10.17 1.20 14.46; C73 10.96 -0.20 16.23; H74 10.53 2.09 15.00; H75 9.12 1.07 14.75; H76 10.21 1.41 13.39; H77 9.94 -0.37 16.60; H78 11.36 0.67 16.77; H79 11.57 -1.07 16.49; N80 14.00 2.00 14.77; C81 14.21 1.94 16.23; C82 13.25 3.21 14.45; H83 14.76 1.03 16.50; H84 13.26 1.94 16.77; H85 14.78 2.81 16.59; H86 13.03 3.26 13.38; H87 13.80 4.13 14.72; H88 12.29 3.25 14.99"}, {"state": "HNMe₂", "formula": "C₂H₇N", "bonded_neighbours_Å": {"H1": "N2 1.01"}, "bader_charges_e": {"H1": 0.34, "N2": -1.03}}, {"state": "HCl", "formula": "HCl", "bonded_neighbours_Å": {"H1": "Cl2 1.28"}, "bader_charges_e": {"H1": 0.29, "Cl2": -0.29}}, {"state": "the surface without its Mn atom and 2 Cl", "formula": "Mn₂₃Cl₄₆", "bonded_neighbours_Å": {"Cl27": "Mn22 2.41, Mn23 2.41", "Cl58": "Mn21 2.30, Mn22 2.53", "Cl59": "Mn14 2.30, Mn23 2.53", "Mn22": "Cl27 2.41, Cl58 2.53, Cl52 2.53, Cl57 2.61, Cl48 2.61, Cl46 2.66", "Mn23": "Cl27 2.41, Cl59 2.53, Cl52 2.53, Cl44 2.61, Cl55 2.61, Cl50 2.66", "Mn21": "Cl58 2.30, Cl63 2.35, Cl57 2.43, Cl56 2.44", "Mn14": "Cl59 2.30, Cl60 2.35, Cl44 2.43, Cl45 2.44"}, "moments_muB": {"cell": 115.0, "sizes on the other Mn": "4.60 to 4.63"}, "gap_eV": {"r²SCAN+rVV10": 2.47, "HSE06-D3(BJ)": 4.17}, "dipole_e_Å": 0.17, "positions_Å": "Mn14 9.83 -2.12 13.86; Mn21 16.43 2.19 13.86; Mn22 15.44 -0.28 11.58; Mn23 12.49 -2.21 11.58; Cl27 13.07 0.13 11.41; Cl58 15.49 0.10 14.08; Cl59 12.12 -2.10 14.08"}, {"state": "Mn(NMe₂)₂", "formula": "MnC₄H₁₂N₂", "bonded_neighbours_Å": {"Mn1": "N11 1.88, N2 1.88"}, "bader_charges_e": {"Mn1": 1.19, "N2": -1.25, "N11": -1.25}, "moments_muB": {"molecule": 5.0, "Mn1": 4.62, "N2": 0.11, "N11": 0.11}, "homo_lumo_gap_eV": {"r²SCAN+rVV10": 2.2, "HSE06-D3(BJ)": 2.95}, "positions_Å": "Mn1 9.09 10.05 8.81; N2 10.00 11.55 9.50; C3 10.82 12.43 8.70; C4 9.97 11.97 10.88; H5 10.85 12.11 7.66; H6 11.86 12.47 9.07; H7 10.44 13.47 8.71; H8 9.35 11.30 11.48; H9 10.98 11.98 11.32; H10 9.57 12.99 10.99; N11 8.19 8.55 8.13; C12 6.84 8.56 7.60; C13 8.76 7.22 8.06; H14 6.41 9.57 7.66; H15 6.18 7.88 8.16; H16 6.81 8.25 6.55; H17 9.78 7.21 8.44; H18 8.18 6.50 8.66; H19 8.79 6.84 7.03"}, {"state": "MnCl₂", "formula": "MnCl₂", "bonded_neighbours_Å": {"Mn1": "Cl2 2.16, Cl3 2.16"}, "bader_charges_e": {"Mn1": 1.31, "Cl3": -0.66}, "moments_muB": {"molecule": 5.0, "Mn1": 4.75, "Cl2": 0.13, "Cl3": 0.13}}]}, "run_times": ["r²SCAN+rVV10 relaxation in our DFT code, with the learned potential PET-MAD choosing the steps, 8 runs (69 to 88 atoms): 179 to 1,002 s each on 16 vCPUs (AMD EPYC, Intel Xeon).", "r²SCAN+rVV10 single point in our DFT code, with a search for lower electronic states, 8 runs (69 to 88 atoms): 123 to 337 s each on 16 vCPUs (AMD EPYC, Intel Xeon).", "search for low forms with the learned potential PET-MAD and D3(BJ), 7 runs (69 to 88 atoms): 584 to 1,474 s each on 16 vCPUs (AMD EPYC, Intel Xeon).", "search for low forms with the learned potential PET-MAD and D3(BJ) (72 atoms): 858 s on 32 vCPUs (AMD EPYC).", "rev-vdW-DF2 single point in our DFT code, with a search for lower electronic states, 5 runs (69 to 88 atoms): 45 to 206 s each on 16 vCPUs (AMD EPYC, AMD EPYC 9755).", "RPBE single point in our DFT code, with a search for lower electronic states, 5 runs (69 to 88 atoms): 33 to 120 s each on 16 vCPUs (AMD EPYC, Intel Xeon, Intel Xeon 6975P-C).", "HSE06-D3(BJ) single point in our DFT code, with a search for lower electronic states, 3 runs (69 to 72 atoms): 20 to 24 s each on one H200.", "ωB97M-V single point in our DFT code, with a search for lower electronic states, 2 runs (69 to 72 atoms): 53 to 66 s each on one H200.", "anneals by molecular dynamics, and relaxations with a learned potential, and not DFT, 4 runs (69 to 88 atoms): 40 to 120 s each on one shared H100.", "HSE06-D3(BJ) single point in our DFT code, with a search for lower electronic states, 2 runs (80 to 88 atoms): 875 to 1,706 s each on 16 vCPUs (Intel Xeon, Intel Xeon 6975P-C).", "ωB97M-V single point in our DFT code, with a search for lower electronic states (80 atoms): 2,071 s on 16 vCPUs (AMD EPYC).", "a run of our DFT code that needed more memory, 2 runs (19 to 88 atoms): 209 to 1,008 s each on 16 vCPUs (AMD EPYC, Intel Xeon).", "ωB97M-V single point in our DFT code, with a search for lower electronic states, 2 runs (69 to 88 atoms): 72 to 95 s each on one H100.", "search for a molecule's low forms with the learned potential OrbMol-v2, 4 runs (2 to 19 atoms): 9 to 165 s each on 8 vCPUs (AMD EPYC, Intel Xeon).", "r²SCAN+rVV10 relaxation of a molecule in our DFT code, with the learned potential OrbMol-v2 choosing the steps, 4 runs (2 to 19 atoms): 13 to 222 s each on 16 vCPUs (AMD EPYC).", "r²SCAN+rVV10 single point of a molecule in our DFT code, with a search for lower electronic states, 3 runs (2 to 10 atoms): 37 to 61 s each on 8 vCPUs (AMD EPYC).", "rev-vdW-DF2 single point of a molecule in our DFT code, with a search for lower electronic states, 3 runs (2 to 10 atoms): 21 to 35 s each on 8 vCPUs (AMD EPYC).", "RPBE single point of a molecule in our DFT code, with a search for lower electronic states, 3 runs (2 to 10 atoms): 9 to 20 s each on 8 vCPUs (AMD EPYC).", "HSE06-D3(BJ) single point of a molecule in our DFT code, with a search for lower electronic states, 2 runs (2 to 10 atoms): 17 to 29 s each on 8 vCPUs (AMD EPYC).", "ωB97M-V single point of a molecule in our DFT code, with a search for lower electronic states, 2 runs (2 to 10 atoms): 60 to 83 s each on 8 vCPUs (AMD EPYC).", "r²SCAN+rVV10 single point of a molecule in our DFT code, with a search for lower electronic states (19 atoms): 125 s on 16 vCPUs (AMD EPYC 9755).", "rev-vdW-DF2 single point of a molecule in our DFT code, with a search for lower electronic states (19 atoms): 64 s on 16 vCPUs (Intel Xeon 6975P-C).", "RPBE single point of a molecule in our DFT code, with a search for lower electronic states (19 atoms): 37 s on 16 vCPUs (Intel Xeon 6975P-C).", "HSE06-D3(BJ) single point of a molecule in our DFT code, with a search for lower electronic states (19 atoms): 105 s on 16 vCPUs (AMD EPYC).", "ωB97M-V single point of a molecule in our DFT code, with a search for lower electronic states (19 atoms): 765 s on 32 vCPUs (Intel Xeon).", "HSE06-D3(BJ) single point of a molecule in our DFT code, with a search for lower electronic states (3 atoms): 15 s on one H200.", "ωB97M-V single point of a molecule in our DFT code, with a search for lower electronic states (3 atoms): 23 s on one H200.", "r²SCAN+rVV10 single point of the bulk crystal in our DFT code, with a search for lower electronic states (3 atoms): 7 s on 16 vCPUs (AMD EPYC).", "rev-vdW-DF2 single point of the bulk crystal in our DFT code, with a search for lower electronic states (3 atoms): 6 s on 16 vCPUs (AMD EPYC).", "RPBE single point of the bulk crystal in our DFT code, with a search for lower electronic states (3 atoms): 6 s on 16 vCPUs (AMD EPYC).", "HSE06-D3(BJ) single point of the bulk crystal in our DFT code, with a search for lower electronic states (3 atoms): 14 s on one H100.", "ωB97M-V single point of the bulk crystal in our DFT code, with a search for lower electronic states (3 atoms): 23 s on one H200."]}